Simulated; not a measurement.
{"formula": "AuAsF6", "space_group": "Ia-3", "property": "band gap", "method": {"name": "HSE06, without phonons or spin–orbit coupling, but for the values that name the coupling", "program": "dft", "known_error": "In our tests on 150 semiconductors to which it gave 1 to 4 eV, HSE06 missed the measured gap by 0.3 eV on average, and was up to about 1 eV too narrow in ionic ones."}, "notes": ["The change that spin–orbit coupling makes to the gap is from HSE06 made self-consistent with it.", "HSE06's band edges weren't searched for again with the coupling, so its gap with that may really be narrower.", "In our tests on 16 gaps under 4 eV, HSE06 with the coupling was 0.2 eV narrower than measured on average, and it can be 1 eV narrower in an ionic crystal."], "caution": "The crystal's structure or ground state is in some doubt; see the notes after the results.", "values": {"band_gap_eV": 2.54, "gap_type": "direct", "valence_top_at": "Γ", "conduction_bottom_at": "Γ", "least_direct_gap_eV": 2.54, "band_gap_with_spin_orbit_eV": 2.04, "least_direct_gap_with_spin_orbit_eV": 2.04}, "structure": {"cell": {"a": 9.504}, "sites": [["Au", "8a", 0, 0, 0], ["As", "8b", 0.25, 0.25, 0.25], ["F", "48e", 0.1116, 0.1443, 0.3084]], "relaxed_in": "r²SCAN", "starting_structure": "a calculated one from the Open Quantum Materials Database"}, "ground_state": {"method": "r²SCAN", "program": "dft", "energy_above_hull_meV_per_atom": 63, "band_gap_eV": 1.08, "band_gap_with_spin_orbit_eV": 0.6, "magnetic_order": "none"}, "notes_on_the_results": {"notes": ["The remaining notes are on the crystal's structure and ground state.", "The ground state's band edges weren't searched for again with spin–orbit coupling, so its gap with that may be too wide."]}, "run_times": {"this_property": ["HSE06 single point, 2 runs (32 atoms): 13 s (2×2×2 k-mesh) and 32 s (32 k-points) on 16 vCPUs (AMD EPYC).", "HSE06+SOC single point (32 atoms, 2×2×2 k-mesh): 44 s on 32 vCPUs (AMD EPYC).", "Together these used 35 vCPU-minutes."]}}